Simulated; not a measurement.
{"formula": "Zr2InC", "space_group": "P6_3/mmc", "property": "relaxed structure and ground state", "method": {"name": "r²SCAN", "program": "VASP 6.6.1", "in_general": "The crystal is relaxed with density functional theory in VASP, a plane-wave PAW code, using r²SCAN, a meta-GGA functional, with spin. DFT starts from a learned potential's guess (PET-MAD or PET-OMat) where that lies near the starting structure, and from the starting structure too where the guess goes far. A few collinear magnetic orders are tried wherever a moment survives, and the relaxation keeps the starting symmetry unless such an order lowers it. All this is at 0 K, for perfectly ordered crystals, without zero-point energy, spin–orbit coupling, a Hubbard U or long-range dispersion forces. VASP gives the energies, forces and stresses, and our own optimiser moves the atoms and the cell, with the stress corrected for the finite cutoff."}, "structure": {"cell": {"a": 3.363, "c": 15.037}, "sites": [["Zr", "4f", "1/3", "2/3", 0.5823], ["In", "2c", "1/3", "2/3", 0.25], ["C", "2a", 0, 0, 0]], "relaxed_in": "r²SCAN", "starting_structure": "a calculated one from the Materials Project", "before_relaxation": {"space_group": "P6_3/mmc", "cell": {"a": 3.363, "c": 15.034}, "sites": [["Zr", "4f", "1/3", "2/3", 0.5823], ["In", "2c", "1/3", "2/3", 0.25], ["C", "2a", 0, 0, 0]]}}, "values": {"volume_Å3_per_atom": 18.41, "density_g_per_cm3": 6.98, "formation_energy_eV_per_atom": -0.832, "cohesive_energy_eV_per_atom": 6.17, "band_gap_eV": 0.0, "magnetic_order": "none"}, "notes_on_the_results": {"notes": ["Relaxed Zr₂InC: space group P6_3/mmc, 8 atoms in the primitive cell, 18.41 Å³ per atom, 6.98 g/cm³", "Neighbours: Zr has 3 C at 2.30 Å, 9 Zr (3 at 3.15 and 6 at 3.36 Å) and 3 In at 3.18 Å. In has 6 Zr at 3.18 Å and 6 In at 3.36 Å [anticuboctahedron]. C has 6 Zr at 2.30 Å [CZr₆ octahedron, angles 86 to 94°].", "Formation energy: −0.832 eV per atom, from ω-Zr (space group P6/mmm, lower in r²SCAN than its usual form), tetragonal In (space group I4/mmm) and graphite (space group P6_3/mmc).", "Magnetism: no moments. No lower state came from starting with parallel spins.", "Band gap (r²SCAN): none, so it is a metal. The density of states at the Fermi level, averaged over about 0.1 eV, is 0.27 per eV per atom."]}, "run_times": {"this_calculation": ["VASP, r²SCAN single point, 4 runs (8 atoms): from 89 s (300 k-points, light settings) to 3.4 min (432 k-points) on 4 vCPUs, summing to 10 min.", "The learned potential PET-OMat, finite-difference Hessian to precondition DFT's relaxation, 2 runs (8 atoms): 8 s each on 4 vCPUs (Intel Xeon).", "VASP, r²SCAN relaxation (8 atoms, 162 k-points, 2 steps): 3.4 min on 4 vCPUs (AMD EPYC).", "VASP, r²SCAN relaxation (8 atoms, 432 k-points, 2 steps): 2.5 min on 16 vCPUs (AMD EPYC).", "VASP, r²SCAN single point with band energies (8 atoms, 432 k-points, bands at 96 k-points): 4.3 min on 16 vCPUs (AMD EPYC).", "Together these used 2.8 vCPU-hours."]}}